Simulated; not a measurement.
{"formula": "Sr2NBr", "space_group": "P6_3/mmc", "property": "Bader charges", "method": {"name": "r²SCAN+rVV10, with Bader's analysis of the density", "program": "our DFT code", "known_error": "In our tests on over 100 crystals, our DFT code's and VASP's mean charges of an element differed by 0.01 e in the median, and by about 0.3 e at most, in perchlorates, where our DFT code's match a calculation with all the electrons."}, "notes": ["A Bader charge is not an oxidation state: in a salt it's usually smaller, and in an alloy it also counts how the atoms share the space.", "Our own script averages the atoms' charges, and gives any maximum of the density on a bond between two like atoms of a non-metal or metalloid to those atoms.", "The remaining notes are on the crystal's structure and ground state.", "The gap in r²SCAN+rVV10 is typically 20 to 30% too narrow, by our tests."], "values": {"mean_charges_e": {"Sr": 1.42, "N": -2.01, "Br": -0.84}, "mean_basin_volumes_Å3": {"Sr": 19.0, "N": 22.7, "Br": 35.9}}, "structure": {"cell": {"a": 3.908, "c": 14.614}, "sites": [["Sr", "4f", "1/3", "2/3", 0.591], ["N", "2a", 0, 0, 0], ["Br", "2c", "1/3", "2/3", 0.25]], "relaxed_in": "r²SCAN+rVV10", "starting_structure": "a calculated one from the Alexandria database"}, "ground_state": {"method": "r²SCAN+rVV10", "program": "our DFT code", "energy_above_hull_meV_per_atom": 0, "magnetic_order": "none"}, "run_times": {"this_property": ["Our DFT code, r²SCAN+rVV10 single point with Bader charges (8 atoms, 300 k-points): 10 s on 4 vCPUs (Intel Xeon)."]}}